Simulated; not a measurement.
{"formula": "ZrO2", "space_group": "P4_2/nmc", "property": "point defect", "of": {"defect": "Pd on Zr's site"}, "method": {"name": "DD-RSH-CAM supercell at one k-point, with the atoms relaxed from where r²SCAN left them after a search in PBEsol, and corrected for its size, with r²SCAN's changes of energy in a larger supercell of 144 atoms", "program": "VASP 6.6.1, with our DFT code for the band gap and the permittivities, and pydefect 0.10.1 for the correction", "known_error": "Only four levels of V to Ni in semiconductors were checked, which were 0.5 eV from measured ones on average and up to 1.2; those tests had no larger supercell, no relaxation in the hybrid and no 4d or 5d guest. This method failed a later check on impurities of many sorts, though it would have passed without the cases in Ge. It missed 6 of 24 measured levels, and we allowed at most a fifth. With each missed one put at a band edge, it was off by 19% of the gap on average, and a guess of mid-gap by 28%. That leaves out 82 more, which it hadn't settled or hadn't been run for. Of the 17 in hosts other than Ge it missed 3, and was off by 14%, against that guess's 25%."}, "notes": ["Charges from +4 to −4 were calculated, in a supercell of 60 atoms whose images lie 9.6 Å apart. There, at one mean-value k-point, away from Γ, VASP relaxed 42 defect structures with PBEsol, and then, with r²SCAN, the best at each charge that the defect held. A relaxation stops, often at its first step in the second functional, once it is predicted to gain under 4 meV more in the first or 8 meV in the second, and that gain is counted. One that runs out of steps may have up to 50 meV left. The size correction (after Kumagai and Oba) uses a static permittivity of 18 to 75 by axis.", "Where Pd has a partly filled d or f shell, its levels are less sure, since its starting structures and spins come from semilocal functionals, and a hybrid too can misplace such a shell.", "The remaining notes are on the crystal's structure and ground state.", "The gap in r²SCAN is typically 20 to 30% too narrow, by our tests."], "caution": "Some of these results are doubtful; see the notes after them.", "structure": {"origin_choice": 2, "cell": {"a": 3.601, "c": 5.228}, "sites": [["Zr", "2a", 0.75, 0.25, 0.75], ["O", "4d", 0.25, 0.25, 0.0532]], "relaxed_in": "r²SCAN", "starting_structure": "a calculated one from the Materials Project"}, "values": {"host_band_gap_eV": 6.66, "stable_charges": null, "transition_levels": [{"charges": "+4/+3", "above_valence_band_eV": 1.32, "below_conduction_band_eV": 5.33}, {"charges": "+3/0", "above_valence_band_eV": null, "below_conduction_band_eV": null}, {"charges": "0/-1", "above_valence_band_eV": 2.78, "below_conduction_band_eV": 3.88}, {"charges": "-1/-2", "above_valence_band_eV": 2.85, "below_conduction_band_eV": 3.8}, {"charges": "-2/-3", "above_valence_band_eV": 4.2, "below_conduction_band_eV": 2.46}, {"charges": "-3/-4", "above_valence_band_eV": 5.12, "below_conduction_band_eV": 1.54}], "capture_of_a_carrier": {"charge_before": -1, "captures": "electron", "zero_phonon_line_eV": 3.8, "relaxation_energy_eV": 1.69, "mean_phonon_energy_meV": 49, "huang_rhys_factor": null, "classical_barrier_to_nonradiative_capture_eV": 0.66, "emission_peak_if_radiative_eV": 2.11, "emission_width_at_300_K_eV": 0.79}}, "ground_state": {"method": "r²SCAN", "program": "our DFT code", "energy_above_hull_meV_per_atom": 27, "magnetic_order": "none"}, "notes_on_the_results": {"notes": ["VASP then relaxed the perfect cell and nine of the defect's structures in DD-RSH-CAM, on the same lattice. The perfect cell's atoms moved by up to 0.02 Å, which gained 0.04 eV, and the defect's structures were given the same moves beforehand. The valence-band top is the perfect cell's highest level, moved by r²SCAN's step from its k-point to the true top. The gap of 6.66 eV is DD-RSH-CAM's by our DFT code on r²SCAN's structure, plus the 0.04 eV by which relaxing widened it at the cell's k-point. DD-RSH-CAM's share of exact exchange falls from 100% at short range to 20% at long range, which is the inverse of the crystal's electronic permittivity, and is half way between at 0.3 Å. Where a band edge is made of d levels whose shell isn't full, DD-RSH-CAM's gap can be far too wide: by 1 to 3 eV in the monoxides from MnO to NiO (Liu et al., 2020, J. Phys.: Condens. Matter 32, 015502). In our tests it is 0.7 eV too wide in TiO₂, whose shell is empty, and in LiCoO₂, whose cobalt has no moment, it is 6.5 eV where HSE06 gives 4.2.", "The study in r²SCAN has these doubts. The closed shell at a charge of +2 came out unstable beside a stable open one, from whose structure it wasn't started. So a lower form or spin of it may have been missed, and its energy and levels aren't settled. The hybrid started only from its structures, so a level beside a charge of +2 isn't settled here either.", "With r²SCAN, VASP also relaxed the states that are stable or nearly so in a larger supercell, of 144 atoms whose images lie 12.7 Å apart, and corrected them likewise. That changed their energies by +0.65 eV at +4, +0.37 eV at +3, +0.29 eV at +2, +0.04 eV at +1, −0.01 eV at 0, +0.07 eV at −1, +0.01 eV at −2, +0.13 eV at −3 and +0.23 eV at −4. DD-RSH-CAM wasn't run in that cell, and its energies at those charges are given the same changes. A still larger cell might move a level by up to as much again, either way.", "As the Fermi level rises through the gap, the defect's charge seems to go from +4 to +3, then 0, then −1, then −2, then −3, then −4. (+4/+3) lies 1.32 eV above the valence-band top and 5.33 eV below the conduction-band bottom. (+3/0) isn't settled, and came out 1.93 eV above the valence-band top and 4.72 eV below the conduction-band bottom. It takes more than one electron at once (negative U), and there the charge +2 lies 0.06 eV higher and +1 lies 0.84 eV higher. (0/−1) lies 2.78 eV above the valence-band top and 3.88 eV below the conduction-band bottom. (−1/−2) lies 2.85 eV above the valence-band top and 3.80 eV below the conduction-band bottom. (−2/−3) lies 4.20 eV above the valence-band top and 2.46 eV below the conduction-band bottom. (−3/−4) lies 5.12 eV above the valence-band top and 1.54 eV below the conduction-band bottom.", "Counting from the valence-band top, the study from r²SCAN's energies, in HSE06's gap of 5.7 eV, has (+4/+3) at 1.01 eV; (+3/0) at 1.21 eV; (0/−2) at 2.76 eV; (−2/−3) at 3.90 eV; (−3/−4) at 4.26 eV. That puts (+4/+3) 4.69 eV, (+3/0) 4.50 eV, (0/−2) 2.95 eV, (−2/−3) 1.80 eV and (−3/−4) 1.45 eV below HSE06's conduction-band bottom. Not all of that study's levels are settled.", "At a charge of −2, it has 4 O at 1.95 to 2.03 Å, where Zr had 8 O at 2.06 to 2.41 Å (of which 4 O are now 3.06 to 3.32 Å away), and lies 1.1 Å off the site. At a charge of −3, with one unpaired electron and 78% of the atoms' spin on one Pd, it has 4 O at 2.11 to 2.25 Å, where Zr had 8 O at 2.06 to 2.41 Å (of which 4 O are now 2.92 to 3.22 Å away), and lies 0.9 Å off the site. At a charge of −1, with one unpaired electron and 70% of the atoms' spin on one Pd, it has 6 O at 1.97 to 2.35 Å, where Zr had 8 O at 2.06 to 2.41 Å (of which 2 O are now 3.02 Å away), and lies 0.4 Å off the site. At a charge of −4, it has 4 O at 2.04 to 2.59 Å, where Zr had 8 O at 2.06 to 2.41 Å (of which 4 O are now 3.01 to 3.48 Å away), and lies 1.1 Å off the site. At a charge of 0, it has 6 O at 1.96 to 2.05 Å, where Zr had 8 O at 2.06 to 2.41 Å (of which 2 O are now 3.05 Å away), and lies 0.4 Å off the site.", "At a charge of +2 it can rearrange, but the best such structure that was found misses being stable by 0.06 eV where it comes nearest: it has 6 O at 1.92 to 2.04 Å, where Zr had 8 O at 2.06 to 2.41 Å (of which 2 O are now 2.72 to 3.10 Å away), and lies 0.6 Å off the site, and one O atom has moved 1.2 Å off its site, and two O have formed a bond of 1.44 Å.", "The defect's own relaxation in DD-RSH-CAM gained 0.55 eV at +4, 0.27 eV at +3, 0.12 eV at +2, 0.13 eV at +1, 0.05 eV at 0, 0.03 eV at −1, 0.04 eV at −2, 0.08 eV at −3 and 0.09 eV at −4.", "At a charge of −1 the defect can capture an electron from the conduction-band bottom, which frees 3.80 eV. The atoms then move, by 13.0 amu^½ Å in mass-weighted distance, and give 1.69 eV to phonons, so the emission peaks at 2.11 eV. Of that relaxation, 0.39 eV is the correction for the cell's size, mostly for the ions' polarisation beyond it. The motion and its forces are only those within the cell. By the forces that set off that motion, the phonons' mean energy is 49 meV, and so the Huang–Rhys factor is 34. That makes the band 0.68 eV wide at half its height in the cold, and 0.79 eV at 300 K. The two states' parabolas cross 0.66 eV up, which is the classical barrier to capture without light. Any error in DD-RSH-CAM's gap passes into these energies. Stiff modes rule the phonons' mean energy, and far softer ones the atoms' motion, so that Huang–Rhys factor can't be trusted. This isn't the light of a transition within Pd's own d or f shells, which wasn't calculated. This hybrid's light wasn't checked against measurement.", "No charge more positive than +4 was calculated, though it may reach one, so a level may be missing. Each charge's spin was chosen at a k-point that splits degenerate levels, and in PBEsol unless another came close there, so a higher one may be the true one. Only the nearest neighbours are listed, so longer bonds may be left out.", "The charge −1 is stable by only 0.04 eV, which is within this method's error, so it may not be stable at all.", "This defect has no settled list of stable charges in r²SCAN, HSE06 or DD-RSH-CAM, so the functionals aren't compared on those, or on whether it has donor or acceptor levels. Of the levels that can be compared, (+4/+3) differs most: r²SCAN, HSE06 and DD-RSH-CAM put it 18%, 10% and 20% of the way up their gaps, and differ by 10% of the gap. Levels that aren't settled in r²SCAN, HSE06 or DD-RSH-CAM are left out of this comparison, and the functionals may differ more on those. These results aren't independent: each hybrid starts from r²SCAN's structures and spins and tries no other charge, and r²SCAN takes HSE06's band edges.", "Across a series of dopants on Zr's site in this crystal, r²SCAN, HSE06 and DD-RSH-CAM mostly agree on the trend of the levels that all three give as values. Among 11 dopants, 37 pairs of those levels have the same charges and lie at least 5% of the gap apart in some functional, and all three put 35 of these pairs in the same order. That leaves out any level that one of them doesn't settle, on which they may agree less. On whether a dopant can turn positive, negative, both or neither anywhere in the gap, they agree for 9 of the 9 whose stable charges all three give.", "The remaining notes are on the crystal's structure and ground state.", "The crystal lies 27 meV per atom above another structure of this formula, a measured one (COD 2300296) in space group P2_1/c."]}, "run_times": {"this_property": ["Our DFT code, r²SCAN DFPT permittivity and Born charges with their ground state (6 atoms, 150 k-points, further k-points of its own for the field's response): 7 s on 4 vCPUs (AMD EPYC).", "Our DFT code, RPA@r²SCAN dielectric matrix at one q-point with its ground state (6 atoms, 8 k-points, 609 empty bands, 150 eV screening cutoff): 5 s on 4 vCPUs (AMD EPYC).", "Our DFT code, DD-RSH-CAM single point (6 atoms, 72 k-points): 10 s on 16 vCPUs (AMD EPYC).", "Our DFT code, DD-RSH-CAM's screened stand-in single point with band energies (6 atoms, 72 k-points, bands at 4 k-points): 15 s on 16 vCPUs (AMD EPYC).", "Our DFT code, r²SCAN single point (6 atoms, 150 k-points): 6 s on 4 vCPUs (Intel Xeon).", "Our DFT code, HSE06 single point with band energies (6 atoms, 72 k-points, bands at 4 k-points): 11 s on 16 vCPUs (AMD EPYC).", "Our DFT code, r²SCAN single point with band energies (6 atoms, 256 k-points, bands at 4 k-points): 9 s on 4 vCPUs (Intel Xeon).", "Our DFT code, r²SCAN DFPT Γ-point phonons, permittivity and Born charges with their ground state (6 atoms, 150 k-points, further k-points of its own for the field's response): 19 s on 4 vCPUs (AMD EPYC).", "pydefect, finite-size charge corrections, 64 runs: 2 to 4 s each on 4 vCPUs, summing to 2.4 min.", "Its runs, timed or not, include those on the perfect crystal, and the semilocal search for the defect's structures."]}}